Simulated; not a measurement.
{"formula": "Rb6SrCl8", "space_group": "Fm-3m", "property": "spin–orbit splittings at the band edges", "method": {"name": "r²SCAN with spin–orbit coupling", "program": "dft", "known_error": "In our tests on 11 semiconductors with no atom heavier than tellurium, r²SCAN's split-off energies were typically 5% under the measured ones (in Carrier and Wei, arXiv:cond-mat/0403409), while its gaps are usually too narrow, and its spin splittings have had only one test against measurement (Sakano et al., arXiv:1205.3005)."}, "notes": ["The bands, and so the gap, were made self-consistent with spin–orbit coupling, with no atom moved.", "The crystal has an inversion, which with time reversal keeps every level twofold, so no band's spins are split.", "The remaining notes are on the crystal's structure and ground state.", "The gap of a halide in r²SCAN+rVV10 is typically 25 to 35% too narrow, by our tests."], "structure": {"cell": {"a": 13.05}, "sites": [["Rb", "24d", 0, 0.25, 0.25], ["Sr", "4a", 0, 0, 0], ["Cl", "8c", 0.25, 0.25, 0.25], ["Cl", "24e", 0.2214, 0, 0]], "relaxed_in": "r²SCAN+rVV10", "starting_structure": "a calculated one from the Alexandria database"}, "values": {"r²SCAN_gap_without_the_coupling_eV": 5.81, "r²SCAN_gap_with_the_coupling_eV": 5.76, "valence_top_at": "Γ", "conduction_bottom_at": "Γ", "valence_spin_splitting_meV": 0, "valence_spin_splitting_coefficient_α_eV_Å": 0, "conduction_spin_splitting_meV": 0, "conduction_spin_splitting_coefficient_α_eV_Å": 0}, "ground_state": {"method": "r²SCAN+rVV10", "program": "dft", "energy_above_hull_meV_per_atom": 24, "magnetic_order": "none"}, "notes_on_the_results": {"notes": ["Without the coupling, the valence edge at Γ is a threefold level. With it, the second pair of levels there lies under 1 meV lower than the first, and the third 122 meV lower. The closest fit to one threefold level has a split-off energy of 122 meV. That doesn't count as a value, since without the coupling another level lies only 122 meV beyond it, and may be among those pairs.", "Without the coupling, the conduction edge isn't a threefold level that lies clear of the other bands, so it gets no split-off energy."]}, "run_times": {"this_property": ["r²SCAN single point, 2 runs (15 atoms): 6 s (4×4×4 k-mesh) and 8 s (16 k-points) on 4 vCPUs (AMD EPYC).", "r²SCAN single point with band energies, 2 runs (15 atoms, 16 k-points): 5 s (bands at 5 k-points) and 9 s (bands at 22 k-points) on 4 vCPUs (AMD EPYC).", "r²SCAN+SOC single point with band energies (15 atoms, 16 k-points, with a search for the band edges over many further k-points): 10 s on 16 vCPUs (Intel Xeon).", "Together these used 4.5 vCPU-minutes."]}}